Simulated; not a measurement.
{"formula": "BaPt2Ga5", "space_group": "Immm", "property": "optical response and colour of a metal", "method": {"name": "r²SCAN", "program": "dft", "known_error": "In our tests on 21 metals, its reflectance near 633 nm missed the measured one by 4 percentage points in the median, but by 19 to 28 in copper, TiN and AuAl₂, and in an earlier test by 38 in VN."}, "notes": ["The spectrum is that of independent particles, without local fields or spin–orbit coupling. The free electrons' damping isn't calculated, but taken as 0.1 eV. The transitions between bands are smeared by 0.1 eV, and their lifetimes, which would smooth peaks and dips, are left out.", "A reflectance is a flat surface's at normal incidence, and the colour is that of its mirror reflection in daylight. They and ε are means over polarisations. The film is free-standing and has that mean ε, and the sunlight is AM1.5G. The sphere is far smaller than the wavelength, and a value for a range is a mean over photon energy.", "The lowest plasmon is taken as the first energy at which ε₁ rises through zero with an ε₂ under 2, or under 5 if that zero is sharp. The strongest peak of energy loss can lie far higher. Over 8 eV ε₁ often grazes zero, so the plasmon can be many eV wide, and another zero could have counted. Its energy hasn't been tested against measurement."], "values": {"unscreened_plasma_energy_of_free_electrons_eV": 4.87, "least_unscreened_plasma_energy_over_polarisations_eV": 4.03, "polarisation_of_plasmon_and_onset": "along a", "lowest_plasmon_eV": 12.82, "interband_onset_eV": null, "reflectance_percent": {"450 nm": 52, "550 nm": 64, "633 nm": 67, "650 nm": 66}, "permittivity_at_633_nm": {"ε1": -11, "ε2": 24}, "interband_ε2": {"0.5 eV": 29, "0.75 eV": 32, "1 eV": 38, "1.25 eV": 37, "1.5 eV": 34, "2 eV": 22, "3 eV": 11, "5 eV": 7.3}, "plasmonic_quality_−ε1/ε2_at_633_nm": 0.47, "colour_CIELAB": {"L*": 84, "a*": 0, "b*": 9, "C*": 9}, "sunlight_absorbed_by_an_opaque_piece_percent": 37, "daylight_through_a_10_nm_film_percent": 24, "width_of_hyperbolic_range_eV": 0.0, "absorption_of_a_small_sphere_in_water_um2_per_um3": {"400 to 700 nm": 19, "700 to 1350 nm": 4.1}, "mean_interband_ε2_from_800_to_2500_nm": 34}, "structure": {"cell": {"a": 4.239, "b": 7.229, "c": 10.403}, "sites": [["Ba", "2a", 0, 0, 0], ["Pt", "4j", 0.5, 0, 0.2706], ["Ga", "2d", 0.5, 0, 0.5], ["Ga", "8l", 0, 0.1921, 0.344]], "relaxed_in": "r²SCAN", "starting_structure": "a calculated one from the Alexandria database"}, "ground_state": {"method": "r²SCAN", "program": "dft", "energy_above_hull_meV_per_atom": 3, "magnetic_order": "none"}, "notes_on_the_results": {"notes": ["The free electrons' plasma energy is 4.87 eV (5.6 along a, 4.0 along b and 4.8 along c). The plasmon is given for light polarised along a, where the crystal conducts best. With the transitions between bands, the lowest plasmon lies at 12.82 eV, where that polarisation's ε₁ rises through zero and ε₂, with the free electrons' part, is 0.83.", "Up to 8 eV, the mean ε₂ of the transitions between bands has a local peak of 38 at 1.1 eV. For light polarised along a, the ε₂ of the transitions between bands is already over 1 at 0.3 eV, the lowest energy that is looked at, so no onset is given. A clear window, in which it stays under 1 just above the plasmon, is looked for only where the plasmon lies under 5 eV.", "At 633 nm, depending on the polarisation, it reflects 73% along a, 64% along b and 64% along c, a contrast of 9 points.", "The absorption of a small sphere of it in water has no strong, clear peak between 0.5 and 5 eV, but rises to 68 μm² per μm³ by 5 eV. The sphere's plasmon needs ε₁ near −3.5 and a small ε₂.", "From 0.58 eV to 1.33 eV, ε₁ is negative for one polarisation and positive for another, and that is the widest of several such stretches. But to count as hyperbolic it has to be larger in size than ε₂ in both, and no such range is 0.05 eV wide. Within that stretch it comes nearest at 0.76 eV, where ε is −24 + 36i along a, 15 + 47i along b and −10 + 29i along c."]}, "run_times": {"this_property": ["r²SCAN single point with independent-particle optics (8 atoms, 360 k-points, 62 empty bands, k·p interpolation between the k-points): 16 min on 4 vCPUs (AMD EPYC)."]}}